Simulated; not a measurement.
{"material": "amorphous Si₅₉C₄₁ at 2.500 g/cm³", "nominal_atomic_percent": {"C": 41.0, "Si": 59.0}, "how_its_cells_were_made": "Learned potentials (NEPs) cooled 6 melts of about 100 atoms (starting temperature 3400 to 3700 K) at 120 to 500 K/ps, at the stated density. Of several coolings of each, the amorphous one of lowest energy was annealed by the learned potential PET-MAD. The amorphous ones were 6 from the NEP fitted to PBEsol. VASP, in r²SCAN+rVV10 without spin, then relaxed each glass's atoms at 0 K. Springs hindered gas molecules from forming while it was hot. The density is an input. So fast a quench leaves far more dangling bonds than a real film has, and the composition may really crystallise or unmix.", "cell": "Number 5 of 6. One cell's values scatter about the glass's.", "atoms_in_the_cell": {"C": 41, "Si": 59}, "structure": {"method": "A learned potential's quench, last relaxed in r²SCAN+rVV10 by our DFT code.", "cubic_cell_side_angstrom": 11.26, "positions_angstrom": {"C": [[6.08, 4.63, 3.09], [1.53, 1.82, 11.0], [5.62, 10.54, 3.95], [7.33, 0.25, 1.18], [4.39, 1.06, 0.74], [0.62, 4.69, 0.58], [5.57, 7.47, 8.41], [0.17, 3.25, 9.01], [8.08, 8.53, 1.17], [6.71, 3.0, 6.7], [8.66, 10.33, 3.83], [5.1, 9.39, 0.9], [1.38, 7.71, 5.75], [11.2, 9.09, 8.47], [11.08, 7.82, 11.22], [7.22, 7.36, 4.34], [9.85, 8.36, 5.79], [6.9, 10.04, 9.78], [5.86, 6.3, 0.2], [8.33, 7.45, 9.58], [2.32, 5.35, 7.74], [10.01, 7.72, 2.83], [7.35, 9.19, 6.73], [4.76, 10.6, 7.6], [8.98, 5.56, 0.61], [6.8, 3.24, 0.86], [5.25, 4.6, 8.62], [2.79, 7.04, 0.92], [10.54, 6.05, 9.07], [2.19, 10.05, 0.3], [6.85, 1.71, 3.89], [1.72, 0.48, 8.22], [9.71, 2.46, 0.5], [4.53, 7.61, 2.99], [3.75, 4.12, 0.68], [7.74, 5.96, 7.02], [10.43, 10.74, 1.09], [4.64, 5.95, 5.68], [8.27, 3.94, 9.29], [4.43, 8.73, 5.73], [6.38, 1.49, 9.61]], "Si": [[3.41, 1.19, 2.49], [2.42, 10.3, 2.24], [2.67, 6.61, 9.36], [5.39, 11.11, 9.25], [7.1, 8.58, 8.64], [0.02, 8.3, 6.91], [5.01, 6.17, 9.73], [0.9, 10.23, 3.95], [5.73, 10.05, 6.01], [6.88, 9.82, 0.43], [2.24, 4.92, 3.91], [11.08, 8.19, 4.33], [6.59, 3.19, 8.66], [4.56, 9.52, 2.75], [10.29, 7.89, 9.49], [0.18, 10.88, 8.8], [8.3, 8.5, 3.14], [4.82, 2.81, 6.05], [5.26, 7.43, 4.67], [3.55, 3.81, 8.06], [5.5, 4.6, 1.14], [7.75, 6.96, 0.11], [1.72, 8.19, 11.11], [5.8, 5.94, 7.28], [10.67, 5.96, 11.11], [9.53, 5.87, 2.48], [0.71, 4.98, 8.65], [8.05, 4.32, 6.11], [4.19, 8.57, 7.67], [2.57, 9.26, 5.64], [1.78, 2.11, 9.05], [4.7, 4.5, 4.42], [3.1, 2.42, 0.63], [8.81, 10.1, 5.87], [2.55, 6.12, 6.02], [9.8, 2.55, 2.43], [9.65, 3.05, 8.11], [2.42, 5.28, 0.21], [8.07, 7.59, 6.01], [8.65, 5.77, 8.7], [0.76, 11.24, 11.16], [0.11, 3.03, 10.98], [0.17, 4.41, 2.48], [7.57, 5.54, 3.86], [9.05, 0.62, 0.34], [2.92, 6.81, 2.73], [7.96, 0.33, 9.48], [10.03, 8.79, 1.18], [7.01, 1.38, 5.8], [9.48, 0.58, 7.7], [6.16, 1.55, 0.31], [7.19, 0.04, 3.13], [4.02, 10.64, 11.19], [10.21, 0.04, 2.98], [7.25, 3.11, 2.75], [4.71, 7.55, 1.06], [2.91, 10.73, 7.43], [8.41, 3.78, 11.24], [5.04, 1.11, 4.19]]}}, "density": {"method": "It's an input.", "g_per_cm3": 2.5}, "pressure": {"method": "The static pressure at that density, in r²SCAN+rVV10 by our DFT code.", "known_error": "It was within 1.5 GPa of VASP's in 19 films. It depends on the quench, and isn't a prediction of a deposited film's stress.", "gpa": -9.7}, "thermal_conductivity": {"method": "Calculated by the harmonic theory of Allen and Feldman, in r²SCAN+rVV10 without spin, by our plane-wave PAW DFT code. That relaxed the cell's atoms again at its volume, to 0.003 eV/Å, and found its force constants by perturbation theory, at 500 eV and the k-point (¼, ¼, ¼). They were interpolated to 4×4×4 wavevectors, with the long-ranged forces of the Born charges. A mode's diffusivity sums its couplings to the others by the heat flux, and we gave that sum's delta function a Gaussian's standard deviation of 1.5 meV, which is four spacings of the lower half of the modes. The modes have Bose–Einstein statistics, and the structure is frozen at every temperature. Anharmonicity, the long free paths of sound waves, any electrons' heat and a film's interfaces are left out.", "known_error": "It failed its check, and can read far too low. For 17 films of silicon nitride, silicon and carbon at room temperature, it gave a median 0.7 of the measured value, and 0.4 to 1.0 for eight in ten. It told them apart no better than one constant does. Hydrogenated silicon came out at a third of the measured value, and a bulk diamond-like carbon at under a tenth. Three carbon films read 0.8 to 1.5 at room temperature, and 0.4 to 0.9 at 100 K.", "cautions": ["Some of these results are doubtful; see the notes after them."], "at_300_k_w_per_m_k": 1.03, "along_x_y_and_z_at_300_k_w_per_m_k": [1.05, 1.1, 0.928], "by_temperature_w_per_m_k": {"100 K": 0.446, "150 K": 0.685, "200 K": 0.846, "250 K": 0.953, "300 K": 1.03, "400 K": 1.11, "500 K": 1.16, "600 K": 1.19}, "notes_on_the_results": {"cautions": ["In this cell, halving or doubling the Gaussian changes the value at 100 K by 18%."]}}, "dielectric_response": {"method": "Perturbation theory in r²SCAN+rVV10 by our DFT code, on a shifted 2×2×2 mesh, with the ions' part from the harmonic modes at Γ. One soft mode can dominate that part in a cell.", "known_error": "These weren't checked against measurements, and defect levels in a quenched cell's gap can inflate them. In 16 cells the electronic constant was a median 7% above that of a method in VASP, and the static one 11%.", "electronic_dielectric_constant": 11.5, "static_dielectric_constant": 16.8, "mean_born_charges_e": {"C": -2.96, "Si": 2.06}}, "run_times": ["r²SCAN+rVV10 relaxation, perturbation theory with a field and Allen–Feldman sums in our DFT code (100 atoms): 704 s on 16 vCPUs (AMD EPYC)."]}